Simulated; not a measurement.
{"formula": "Ca3AuAl3Si2", "space_group": "P-62m", "property": "Bader charges", "method": {"name": "r²SCAN, with Bader's analysis of the density", "program": "our DFT code", "known_error": "In our tests on over 100 crystals, our DFT code's and VASP's mean charges of an element differed by 0.01 e in the median, and by about 0.3 e at most, in perchlorates, where our DFT code's match a calculation with all the electrons."}, "notes": ["A Bader charge is not an oxidation state: in a salt it's usually smaller, and in an alloy it also counts how the atoms share the space.", "Our own script averages the atoms' charges, and gives any maximum of the density on a bond between two like atoms of a non-metal or metalloid to those atoms.", "Electrons between the atoms, as in an electride, count as an atom's unless the density has a maximum there.", "The values leave out spin–orbit coupling."], "structure": {"cell": {"a": 6.934, "c": 4.382}, "sites": [["Ca", "3f", 0.4274, 0, 0], ["Au", "1a", 0, 0, 0], ["Al", "3g", 0.7585, 0, 0.5], ["Si", "2d", "1/3", "2/3", 0.5]], "relaxed_in": "r²SCAN", "starting_structure": "a calculated one from the Alexandria database"}, "values": {"mean_charges_e": {"Ca": 1.33, "Au": -3.01, "Al": 1.18, "Si": -2.26}, "mean_basin_volumes_Å3": {"Ca": 13.4, "Au": 36.8, "Al": 12.7, "Si": 33.8}}, "ground_state": {"method": "r²SCAN", "program": "our DFT code", "energy_above_hull_meV_per_atom": 0, "magnetic_order": "none"}, "run_times": {"this_property": ["Our DFT code, r²SCAN single point with Bader charges (9 atoms, 539 k-points): 20 s on 4 vCPUs (AMD EPYC)."]}}